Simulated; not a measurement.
{"formula": "MgZn2(AsO4)2", "space_group": "P2_1/c", "property": "electronic permittivity and Born charges", "method": {"name": "HSE06 perturbation theory, with the ions held, on the structure from r²SCAN", "program": "dft", "known_error": "In our tests of HSE06 on 19 crystals without moments, the electronic permittivity was typically 2% from the measured one, and at worst 35% too low."}, "notes": ["The indices and the reflectance, at normal incidence, hold well below the gap and above the vibrations, and the polarisability is by Clausius and Mossotti's relation. A single permittivity is a mean over directions, and the single index and the reflectance follow from the mean electronic permittivity. The principal indices are listed lowest first, and the birefringence is their spread.", "Tensors have x along a and y in the plane of a and b, and a Born tensor is that of the atom at its site's listed position, with a row for each direction of the field. An element's sites are numbered in the structure's order.", "The structure's stability wasn't tested in HSE06.", "The remaining notes are on the crystal's structure and ground state.", "The gap in r²SCAN is typically 20 to 30% too narrow, by our tests."], "values": {"electronic_permittivity": 2.83, "refractive_index": 1.68, "principal_refractive_indices": [1.661, 1.668, 1.713], "birefringence": 0.052, "reflectance_below_the_gap": 0.064, "electronic_polarisability_Å3_per_formula_unit": 15.5, "electronic_permittivity_tensor": [[2.93, 0, -0.03], [0, 2.78, 0], [-0.03, 0, 2.76]], "born_charges_e": [{"site": "Mg", "mean": 2.31, "tensor": [[2.25, 0.17, 0.17], [-0.08, 2.45, -0.32], [-0.21, 0.31, 2.22]]}, {"site": "Zn", "mean": 2.2, "tensor": [[2.32, 0.06, -0.18], [-0.37, 2.28, 0.03], [-0.01, 0.12, 2.01]]}, {"site": "As", "mean": 3.4, "tensor": [[3.67, -0.15, 0.07], [-0.01, 3.13, 0.27], [-0.03, 0.15, 3.41]]}, {"site": "O1", "mean": -1.61, "tensor": [[-1.59, -0.29, 0.15], [-0.4, -1.76, -0.33], [0.23, -0.26, -1.49]]}, {"site": "O2", "mean": -1.77, "tensor": [[-1.12, -0.13, -0.03], [-0.29, -1.95, -0.49], [-0.1, -0.44, -2.23]]}, {"site": "O3", "mean": -1.67, "tensor": [[-1.94, -0.05, 0.39], [-0.11, -1.49, 0.17], [0.49, 0.26, -1.58]]}, {"site": "O4", "mean": -1.71, "tensor": [[-2.47, 0.18, -0.48], [0.27, -1.44, 0.03], [-0.48, -0.05, -1.23]]}]}, "structure": {"cell": {"a": 5.296, "b": 8.401, "c": 8.871, "beta": 119.76}, "sites": [["Mg", "2a", 0, 0, 0], ["Zn", "4e", 0.0175, 0.1388, 0.6127], ["As", "4e", 0.3536, 0.6939, 0.3062], ["O", "4e", 0.1762, 0.6278, 0.7436], ["O", "4e", 0.2132, 0.5668, 0.1357], ["O", "4e", 0.2753, 0.6365, 0.4595], ["O", "4e", 0.2847, 0.1982, 0.1155]], "relaxed_in": "r²SCAN", "starting_structure": "a calculated one from the Materials Project"}, "ground_state": {"method": "r²SCAN", "program": "dft", "energy_above_hull_meV_per_atom": 0, "magnetic_order": "none"}, "run_times": {"this_property": ["HSE06 single point (26 atoms, 8 k-points): 21 s on 16 vCPUs (Intel Xeon).", "HSE06 DFPT permittivity and Born charges with their ground state (26 atoms, 8 k-points, further k-points of its own for the field's response): 2.3 min on 16 vCPUs (Intel Xeon).", "Together these used 43 vCPU-minutes."]}}